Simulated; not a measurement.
{"formula": "YCo3B2", "space_group": "P6/mmm", "property": "surface energy and work function", "of": {"face": "(0 0 0 1)", "termination": "half a plane of Co, with YB2 at 1.47 Å beneath it as cut"}, "method": {"name": "r²SCAN on a slab", "program": "dft", "known_error": "In our r²SCAN tests on four faces of Fe and Ni, work functions were 0.25 to 1.0 eV too low, and Fe's mean surface energy matched measurement; other magnets' are untested."}, "notes": ["Those differ slightly, which adds to the error of any difference between the runs, and can by itself fail a check.", "The slab was started in the crystal's magnetic order, and no other was tried at the face.", "The surface stress is rough: in our test on one face of a metal, it went from 0.8 to 1.9 N/m with the mesh and the thickness.", "The moments are sizes, for each element's outermost atoms, however deep those lie. Each is within a sphere whose radius is about 0.4 of its atom's shortest bond, so a change in that bond at the face changes the value by that alone.", "The cut leaves half of one plane on each side, and a face that ends in a whole plane can have very different values.", "The slab is bare and stoichiometric. A learned potential (PET-OMat) chose its cut and starting positions, from which r²SCAN relaxed it. A reconstruction may have been missed, and no other thickness was tried.", "The remaining notes are on the crystal's structure and ground state.", "r²SCAN puts the magnetic metals Cr, Fe and Co too low in energy beside many of their compounds, so one that has been made can seem unstable, most of all where that element is among its competing phases.", "r²SCAN can give a metal moments that are too large, or that the real one lacks, and can choose the wrong order."], "values": {"surface_energy_J_per_m2": 2.49, "work_function_eV": 3.92, "tensile_surface_stress_averaged_over_directions_N_per_m": 0.2, "outer_atoms_move_out_from_slab_middle_A": {"Co": -0.44}, "moment_within_spheres_of_topmost_atoms_μB": {"Co": {"least": 1.08, "greatest": 1.54}}, "their_moment_within_spheres_in_the_crystal_μB": {"Co": 0.61}}, "structure": {"cell": {"a": 5.032, "c": 2.942}, "sites": [["Y", "1a", 0, 0, 0], ["Co", "3g", 0.5, 0, 0.5], ["B", "2c", "1/3", "2/3", 0]], "relaxed_in": "r²SCAN", "starting_structure": "a measured one from the Crystallography Open Database", "slab": {"atoms": 48, "thickness_A": 11.8, "surface_cell": {"a": 5.03, "b": 8.72, "gamma": 90.0}}}, "ground_state": {"method": "r²SCAN", "program": "dft", "energy_above_hull_meV_per_atom": 34, "magnetic_order": "antiferromagnetic"}, "notes_on_the_results": {"notes": ["Relaxing forms new B–B bonds of 1.86 Å.", "The cut breaks 27.4 Co–B (2.07 Å), 27.4 Y–Co (2.91 to 2.92 Å), 9.1 Co–Co (2.51 to 2.52 Å) and 4.6 Y–Y (2.94 Å) bonds per nm², for the two new faces together.", "Another cut of this face gives 2.58 J/m², as the mean of its two sides."]}, "run_times": {"this_property": ["The learned potential PET-OMat, first guess at the structure, which DFT may not use (12 atoms): 8 s on 4 vCPUs (AMD EPYC).", "The learned potential PET-OMat, screening and relaxations of candidate slabs, 5 runs: from 45 s (at most 96 atoms, 1 face) to 3.9 min (at most 96 atoms, 10 faces) on 16 vCPUs, summing to 7.5 min.", "r²SCAN relaxation in a fixed cell, 3 runs (48 atoms, spin-polarised, cell with vacuum): from 2.4 min (40 k-points, 5 steps) to 8.0 min (40 k-points, 8 steps) on 16 vCPUs (AMD EPYC), summing to 16 min.", "r²SCAN single point (48 atoms, 110 k-points, spin-polarised, cell with vacuum): 24 min on 16 vCPUs (AMD EPYC).", "r²SCAN single point, 6 runs (spin-polarised): from 38 s (12 atoms, 1,771 k-points) to 6.1 min (48 atoms, 77 k-points, cell with vacuum) on 16 vCPUs (AMD EPYC), summing to 17 min.", "r²SCAN relaxation in a fixed cell (72 atoms, 35 k-points, spin-polarised, cell with vacuum, 10 steps): 3.6 h on 16 vCPUs (AMD EPYC).", "Together these used 75 vCPU-hours.", "These runs were for 4 cuts of its faces together."]}}